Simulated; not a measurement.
{"formula": "Li2CdP4O12", "space_group": "Pnma", "property": "effective masses", "method": {"name": "r²SCAN without spin–orbit coupling or phonons, as the bare bands' conductivity masses, averaged over each edge's carriers at 300 K", "program": "The DFT code and BoltzTraP2 26.3.1", "known_error": "We have no test on bands as narrow as its holes', whose masses depend strongly on the functional, and whose real carriers often hop as small polarons, while in our tests the electrons' masses of 12 semiconductors were 8% off HSE06's."}, "notes": ["A carrier's mass is the harmonic mean over directions.", "The distance to the next band is the least at one k-point, among the states within 0.1 eV of the edge.", "A density-of-states mass gives the effective density of states at 300 K, and can lie under the conductivity mass where a band isn't parabolic.", "The remaining notes are on the crystal's structure and ground state.", "The gap in r²SCAN is typically 20 to 30% too narrow, by our tests."], "values": {"electron_mass_mₑ": 0.6, "electron_masses_by_direction_mₑ": {"along b": 0.55, "along c": 0.62, "along a": 0.63}, "electron_density_of_states_mass_mₑ": 0.59, "effective_density_of_conduction_states_at_300_K_per_cm3": 1.1e+19, "conduction_bottom_at": "Γ", "distance_to_the_next_conduction_band_eV": 0.87, "hole_mass_mₑ": 10, "hole_masses_by_direction_mₑ": {"along a": 7.3, "along c": 12, "along b": 14}, "hole_density_of_states_mass_mₑ": 8.6, "effective_density_of_valence_states_at_300_K_per_cm3": 6.3e+20, "valence_top_at": "Γ", "distance_to_the_next_valence_band_eV": 0.0}, "structure": {"cell": {"a": 9.513, "b": 9.435, "c": 10.126}, "sites": [["Li", "8d", 0.0026, 0.1063, 0.1722], ["Cd", "4c", 0.0126, 0.25, 0.8083], ["P", "4c", 0.2304, 0.25, 0.5143], ["P", "4c", 0.3063, 0.25, 0.1013], ["P", "8d", 0.2057, 0.5318, 0.3876], ["O", "4c", 0.1644, 0.25, 0.6459], ["O", "4c", 0.1513, 0.25, 0.1205], ["O", "4c", 0.3876, 0.25, 0.5049], ["O", "4c", 0.401, 0.25, 0.218], ["O", "8d", 0.1153, 0.5607, 0.27], ["O", "8d", 0.1382, 0.049, 0.8787], ["O", "8d", 0.1466, 0.6182, 0.5113], ["O", "8d", 0.1669, 0.125, 0.4277]], "relaxed_in": "r²SCAN", "starting_structure": "a measured one from the Crystallography Open Database"}, "ground_state": {"method": "r²SCAN", "program": "dft", "energy_above_hull_meV_per_atom": 4, "magnetic_order": "none"}, "run_times": {"this_property": ["r²SCAN single point with band energies, 5 runs (76 atoms, 3×3×3 k-mesh): from 25 s (bands at 16 k-points) to 3.0 min (bands at 320 k-points) on 16 vCPUs (AMD EPYC), summing to 9.4 min.", "BoltzTraP2, band interpolation and Boltzmann transport (76 atoms, 18 bands, 277 irreducible k-points): 6 s on 4 vCPUs (AMD EPYC).", "Together these used 2.5 vCPU-hours."]}}